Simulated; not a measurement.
{"formula": "MnScPaO6", "space_group": "P312", "property": "Bader charges", "method": {"name": "r²SCAN+U (U = 1.7 eV on Mn), with Bader's analysis of the density", "program": "our DFT code", "known_error": "In our tests on over 100 crystals, our DFT code's and VASP's mean charges of an element differed by 0.01 e in the median, and by about 0.3 e at most, in perchlorates, where our DFT code's match a calculation with all the electrons."}, "notes": ["A Bader charge is not an oxidation state: in a salt it's usually smaller, and in an alloy it also counts how the atoms share the space.", "Our own script averages the atoms' charges, and gives any maximum of the density on a bond between two like atoms of a non-metal or metalloid to those atoms.", "The values leave out spin–orbit coupling.", "The remaining notes are on the crystal's structure and ground state.", "Few compounds of Pa have been made, so a missing competing phase is likelier than usual.", "In our tests on oxides, the gap in r²SCAN with a U missed measured ones by 0.5 eV on average, and was about as often too wide as too narrow.", "r²SCAN+U can choose the wrong magnetic order, or give one to a crystal that really has none."], "structure": {"cell": {"a": 5.114, "c": 4.757}, "sites": [["Mn", "1a", 0, 0, 0], ["Sc", "1c", "1/3", "2/3", 0], ["Pa", "1f", "2/3", "1/3", 0.5], ["O", "6l", 0.3078, 0.0002, 0.7719]], "relaxed_in": "r²SCAN+U (U = 1.7 eV on Mn)", "starting_structure": "a calculated one from the Alexandria database"}, "values": {"mean_charges_e": {"Mn": 2.02, "Sc": 2.1, "Pa": 3.06, "O": -1.2}, "mean_basin_volumes_Å3": {"Mn": 6.7, "Sc": 8.1, "Pa": 15.8, "O": 12.9}}, "ground_state": {"method": "r²SCAN+U", "program": "our DFT code", "energy_above_hull_meV_per_atom": 54, "magnetic_order": "antiferromagnetic"}, "run_times": {"this_property": ["Our DFT code, r²SCAN+U single point with Bader charges (18 atoms, 256 k-points, spin-polarised): 24 s on 16 vCPUs (Intel Xeon)."]}}